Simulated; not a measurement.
{"formula": "Cs2BiPaO6", "space_group": "Fm-3m", "property": "spin–orbit splittings at the band edges", "method": {"name": "r²SCAN with spin–orbit coupling", "program": "dft", "known_error": "In our tests on 11 semiconductors with no atom heavier than tellurium, r²SCAN's split-off energies were typically 5% under the measured ones (in Carrier and Wei, arXiv:cond-mat/0403409), while its gaps are usually too narrow, and its spin splittings have had only one test against measurement (Sakano et al., arXiv:1205.3005)."}, "notes": ["The bands, and so the gap, were made self-consistent with spin–orbit coupling, with no atom moved.", "The crystal has an inversion, which with time reversal keeps every level twofold, so no band's spins are split.", "The remaining notes are on the crystal's structure and ground state.", "Few compounds of Pa have been made, so a missing competing phase is likelier than usual.", "Where empty 5f levels set the gap, that in r²SCAN can be far narrower than a hybrid functional's, and we haven't tested it against measurement.", "With spin–orbit coupling a gap in r²SCAN is usually too narrow, so it needn't be nearer the real one than the gap without."], "structure": {"cell": {"a": 8.715}, "sites": [["Cs", "8c", 0.25, 0.25, 0.25], ["Bi", "4a", 0, 0, 0], ["Pa", "4b", 0.5, 0.5, 0.5], ["O", "24e", 0.2488, 0, 0]], "relaxed_in": "r²SCAN", "starting_structure": "a calculated one from the Alexandria database"}, "values": {"r²SCAN_gap_without_the_coupling_eV": 1.32, "r²SCAN_gap_with_the_coupling_eV": 1.15, "valence_top_at": "L", "conduction_bottom_at": "X", "valence_spin_splitting_meV": 0, "valence_spin_splitting_coefficient_α_eV_Å": 0, "conduction_spin_splitting_meV": 0, "conduction_spin_splitting_coefficient_α_eV_Å": 0}, "ground_state": {"method": "r²SCAN", "program": "dft", "energy_above_hull_meV_per_atom": 26, "magnetic_order": "none"}, "notes_on_the_results": {"notes": ["Without the coupling, neither edge is a threefold level that lies clear of the other bands, so no split-off energy is given."]}, "run_times": {"this_property": ["r²SCAN+SOC single point with band energies (10 atoms, 4×4×4 k-mesh, with a search for the band edges over many further k-points): 9 s on 16 vCPUs (Intel Xeon)."]}}